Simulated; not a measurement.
{"formula": "Cu2CdGeSe2S2", "space_group": "Fmm2", "property": "Bader charges", "method": {"name": "r²SCAN, with Bader's analysis of the density", "program": "our DFT code", "known_error": "In our tests on over 100 crystals, our DFT code's and VASP's mean charges of an element differed by 0.01 e in the median, and by about 0.3 e at most, in perchlorates, where our DFT code's match a calculation with all the electrons."}, "notes": ["A Bader charge is not an oxidation state: in a salt it's usually smaller, and in an alloy it also counts how the atoms share the space.", "Our own script averages the atoms' charges, and gives any maximum of the density on a bond between two like atoms of a non-metal or metalloid to those atoms.", "The remaining notes are on the crystal's structure and ground state.", "r²SCAN puts Cu's and Ag's filled d levels too high, so such a compound's gap is typically 0.6 to 1.1 eV too narrow, and can close."], "values": {"mean_charges_e": {"Cu": 0.48, "Cd": 0.87, "Ge": 1.16, "Se": -0.66, "S": -0.84}, "mean_basin_volumes_Å3": {"Cu": 14.6, "Cd": 20.4, "Ge": 15.0, "Se": 28.4, "S": 24.8}}, "structure": {"cell": {"a": 7.944, "b": 7.976, "c": 10.792}, "sites": [["Cu", "8b", 0.25, 0.25, 0], ["Cd", "4a", 0, 0, 0.228], ["Ge", "4a", 0, 0, 0.7329], ["Se", "8c", 0, 0.2324, 0.8714], ["S", "8d", 0.2248, 0, 0.6024]], "relaxed_in": "r²SCAN", "starting_structure": "a calculated one from the Open Quantum Materials Database"}, "ground_state": {"method": "r²SCAN", "program": "our DFT code", "energy_above_hull_meV_per_atom": 16, "magnetic_order": "none"}, "run_times": {"this_property": ["Our DFT code, r²SCAN single point with Bader charges (8 atoms, 245 k-points): 25 s on 4 vCPUs (AMD EPYC)."]}}